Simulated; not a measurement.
{"formula": "PrLuSe3", "space_group": "Cmcm", "property": "the gap in a hybrid whose share of exact exchange follows the crystal's screening", "method": {"name": "a dielectric-dependent hybrid, starting from the crystal as relaxed in r²SCAN+rVV10", "program": "dft", "run_in": "DD-r²SCANH", "in_general": "DD-r²SCANH is r²SCAN with a share 1/ε∞ of exact exchange at every range. Elements beyond Ni bring spin–orbit coupling, except beside some lanthanides. Zero-point motion, narrowing wide gaps by up to 1 eV, is omitted. Allowing for both, over 39 solids (Riemelmoser et al., 2026, Nat. Commun. 17, 8323) its mean error was 0.1 eV for gaps under 4.5 eV and 0.4 above. HSE06 rivals it only below 2 eV. The DFT code gives the permittivity and the levels, and our own scripts find the band edges among them.", "caveats": ["This hybrid has no fitted number, but its authors chose r²SCAN as its base by agreement with measured band gaps, and this crystal may have been among those compared.", "Our PAW files hold the 4f electrons of Pr in the core, as those of a trivalent ion, so its 4f moments and levels are left out unless a method treats that shell by name."]}, "notes": ["The 4f electrons of Pr are held in the core, so this is the gap between the other bands, and any 4f level inside it is missed. The hybrid's stated error wasn't measured on such crystals.", "The DFT code can't include spin–orbit coupling with that core."], "values": {"band_gap_by_DD-r²SCANH_in_eV": 1.35, "excess_of_the_least_direct_gap_over_the_band_gap_by_DD-r²SCANH_in_eV": 0.49, "electronic_permittivity_by_r²SCAN": 7.79}, "structure": {"cell": {"a": 4.02, "b": 13.026, "c": 9.926}, "sites": [["Pr", "4c", 0, 0.2522, 0.25], ["Lu", "4a", 0, 0, 0], ["Se", "4c", 0, 0.9163, 0.25], ["Se", "8f", 0, 0.3573, 0.5613]], "relaxed_in": "r²SCAN+rVV10", "starting_structure": "a measured one from the Crystallography Open Database"}, "notes_on_the_results": {"notes": ["The DFT code calculated the crystal as relaxed in r²SCAN+rVV10, with no atom moved, in the dielectric-dependent hybrid DD-r²SCANH, which here is r²SCAN with 12.8% exact exchange at every range.", "That share is the inverse of the electronic permittivity, which by perturbation theory in r²SCAN is 7.79, the mean of the principal values 7.62, 7.64 and 8.12.", "Band gap in DD-r²SCANH, without spin–orbit coupling: 1.35 eV, indirect, from Γ to the zone-boundary point k = (0, 1, 0). The least direct gap is 1.84 eV, at a point near k = (0, 0.67, 0). Here k is in the reciprocal axes of the conventional cell."]}, "run_times": {"this_calculation": ["r²SCAN DFPT permittivity and Born charges with their ground state (10 atoms, 96 k-points, 96-point k-mesh for the field's response in a reduced basis): 6.6 min on 16 vCPUs (Intel Xeon).", "r²SCAN-based global hybrid single point (10 atoms, 81 k-points): 2.0 min on 16 vCPUs (AMD EPYC).", "r²SCAN-based global hybrid single point with band energies (10 atoms, 81 k-points, bands at 3 k-points): 3.3 min on 16 vCPUs (AMD EPYC).", "Together these used 3.2 vCPU-hours."]}}